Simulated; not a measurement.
{"title": "Ni dissolved in θ-TaN", "series": ["Guests in θ-TaN, between the sites", "Guests in θ-TaN, on the N site", "Guests in θ-TaN, on the Ta site", "Ni in conducting nitrides, between the sites", "Ni in conducting nitrides, on a metal's site", "Ni in conducting nitrides, on a non-metal's site"], "method": "Plane-wave PAW DFT in our DFT code, in a neutral periodic cell of the ideal crystal, of fixed size, at 0 K, with no zero-point energy or spin–orbit coupling. The learned potential PET-OMat-S 1.0 proposed starting structures, and gives none of the values. r²SCAN relaxed them with quicker settings: a 2×2×2 k-mesh, a smearing of 0.2 eV, coarser grids, larger cores for a host's late metals, and plane waves that fade out around 390 eV. r²SCAN's energies are single points at those structures, on a 6×6×6 mesh (interpolated from a coarser one) with that cutoff at 510 eV and a search for lower electronic and magnetic states, and are extrapolated from a smearing of 0.1 eV to none. PBEsol, RPBE and optB86b-vdW gave single points on the coarse mesh, with spin only where r²SCAN has moments and with those structures stretched to each one's own lattice, and take r²SCAN's correction for the mesh. Tantalum has 13 valence electrons.", "definitions": "A solution energy is that of putting one guest atom in the crystal, and is positive where that costs energy. The guest comes from face-centred cubic Ni, whose atoms' moments, in μB, are 0.7 in r²SCAN, 0.6 in PBEsol, 0.7 in RPBE and 0.6 in optB86b-vdW. A removed host atom goes to a reservoir at either of two limits. Each is where the host meets that pure element (body-centred cubic Ta; N₂ gas) or, if that comes first, where the other element's vacancies cost nothing. Each method has its own limits, which are named as in r²SCAN. These are outer bounds, which ignore antisites, the host's other compounds and any that the guest would form. A relaxation volume is by how much the defect would swell the crystal at a fixed shape (which the bulk modulus also assumes), from the cell's pressure. The strain energy is roughly what that swelling would take off the solution energy, and hasn't been taken off. A route's highest saddle includes the making of any vacancy, and so is its activation energy in equilibrium, along its easiest direction. Routes and sites that aren't listed aren't compared, and may be lower.", "known_errors": "These solution energies haven't been checked against measurements. Interstitials' barriers in compounds haven't been checked against measurements. In compounds, activation energies were on average 51% off the measured ones, and 9 of 10 were too high. That misses our mark for the values. In tests, a final mesh 1.6 times as dense moved 9 solution energies by 0.03 eV on average (0.9% of their size, and 0.06 eV at most). Cells of twice the size moved 15 solution energies by 0.05 eV on average (1.4% of their size, and 0.19 eV at most). VASP in our DFT code's place moved 9 solution energies by 0.01 eV on average (0.3% of their size, and 0.03 eV at most).", "doubts": ["Some of these results are doubtful; see the notes after them."], "host": {"name": "θ-TaN", "structure": "WC type", "space_group": "P-6m2 (187)", "r²SCAN lattice constants, Å": [2.936, 2.936, 2.885], "r²SCAN bulk modulus, GPa": 357, "supercell": "128 sites, at least 11.54 Å from their images", "formation energy, eV per atom": {"r²SCAN": -1.33, "PBEsol": -1.33, "RPBE": -0.94, "optB86b-vdW": -1.33}, "r²SCAN mean Bader charges, e": {"Ta": 1.66, "N": -1.66}, "r²SCAN chemical potentials, in eV from the pure elements'": {"Ta-rich": {"Ta": 0.0, "N": -2.65}, "N-rich": {"Ta": -2.65, "N": 0.0}}}, "sites": {"on the Ta site": {"solution energy, eV": {"against pure Ta": {"r²SCAN": 3.66, "PBEsol": 3.43, "RPBE": 3.16, "optB86b-vdW": 3.42}, "Ta-rich": {"r²SCAN": 3.66, "PBEsol": 3.43, "RPBE": 3.16, "optB86b-vdW": 3.42}, "N-rich": {"r²SCAN": 1.01, "PBEsol": 0.76, "RPBE": 1.27, "optB86b-vdW": 0.75}}, "agreement": "r²SCAN, PBEsol, RPBE and optB86b-vdW put its value against pure Ta from 3.16 to 3.66 eV, a spread of 14% of r²SCAN's value.", "in r²SCAN": {"guest's nearest atoms' distances, Å": {"N": [2.15, 2.15, 2.15, 2.51, 2.51, 2.51], "Ta": [2.6]}, "guest's Bader charge, e": 0.36, "guest's Bader volume, Å³": 10.8, "guest's moment, μB": 0.3, "relaxation volume, Å³": -2.6, "those distances in the perfect crystal, Å": {"N": [2.23, 2.23, 2.23, 2.23, 2.23, 2.23], "Ta": [2.88, 2.88]}, "guest's distance from the site, Å": 0.25, "largest move of a host atom, Å": 0.12, "strain energy of the fixed cell, eV": 0.01, "atoms around the guest (x y z from it, Å)": "N 0.00 1.76 -1.22; N -1.53 -0.88 -1.23; N 1.53 -0.88 -1.23; N 0.00 1.80 1.75; N -1.56 -0.90 1.75; N 1.56 -0.90 1.75; Ta 0.00 0.00 -2.60; Ta -2.90 -0.03 0.25; Ta -1.43 2.53 0.25; Ta 1.43 2.53 0.25; Ta 2.90 -0.03 0.25; Ta -1.47 -2.50 0.25; Ta 1.47 -2.50 0.25; Ta 0.00 0.00 3.02"}}, "on the N site": {"solution energy, eV": {"against pure N": {"r²SCAN": 8.13, "PBEsol": 7.83, "RPBE": 6.99, "optB86b-vdW": 7.73}, "Ta-rich": {"r²SCAN": 5.47, "PBEsol": 5.17, "RPBE": 5.1, "optB86b-vdW": 5.07}, "N-rich": {"r²SCAN": 8.13, "PBEsol": 7.83, "RPBE": 6.99, "optB86b-vdW": 7.73}}, "agreement": "r²SCAN, PBEsol, RPBE and optB86b-vdW put its value against pure N from 6.99 to 8.13 eV, a spread of 14% of r²SCAN's value.", "in r²SCAN": {"guest's nearest atoms' distances, Å": {"Ta": [2.32, 2.32, 2.32, 2.32, 2.32, 2.32], "N": [2.94, 2.94, 2.97, 2.97, 2.97, 2.98, 2.98, 2.98]}, "guest's Bader charge, e": -0.93, "guest's Bader volume, Å³": 11.8, "guest's moment, μB": 0.11, "relaxation volume, Å³": 9.9, "those distances in the perfect crystal, Å": {"Ta": [2.23, 2.23, 2.23, 2.23, 2.23, 2.23], "N": [2.88, 2.88]}, "guest's distance from the site, Å": 0.01, "largest move of a host atom, Å": 0.1, "strain energy of the fixed cell, eV": 0.08, "atoms around the guest (x y z from it, Å)": "Ta -1.54 0.88 -1.50; Ta -1.54 0.88 1.50; Ta 1.54 0.88 1.49; Ta 1.54 0.88 -1.50; Ta 0.00 -1.78 -1.49; Ta 0.00 -1.78 1.50; N 0.00 -0.01 -2.94; N 0.00 -0.01 2.94; N -1.51 2.56 0.00; N 1.51 2.56 0.00; N -2.97 0.02 0.00; N -1.46 -2.59 0.00; N 2.98 0.02 0.00; N 1.47 -2.59 0.00"}}, "added, as an interstitial": {"solution energy, eV": {"r²SCAN": 6.62, "PBEsol": 6.3, "RPBE": 6.33, "optB86b-vdW": 6.35}, "agreement": "r²SCAN, PBEsol, RPBE and optB86b-vdW put it from 6.30 to 6.62 eV, a spread of 5% of r²SCAN's value.", "in r²SCAN": {"form": "The guest lies off the sites, 1.69 Å from the nearest.", "guest's nearest atoms' distances, Å": {"N": [1.85, 1.85, 1.85], "Ta": [2.34, 2.34, 2.34, 2.34, 2.34, 2.34]}, "guest's Bader charge, e": -0.38, "guest's Bader volume, Å³": 8.8, "guest's moment, μB": 0.0, "relaxation volume, Å³": 13.1, "atoms around the guest (x y z from it, Å)": "N 1.61 0.92 0.00; N -1.61 0.92 0.00; N 0.00 -1.85 0.00; Ta 0.00 1.80 -1.50; Ta 0.00 1.80 1.50; Ta 1.56 -0.90 -1.50; Ta -1.56 -0.90 -1.50; Ta 1.56 -0.90 1.50; Ta -1.56 -0.90 1.50; N 1.48 0.85 -2.89; N -1.48 0.85 -2.89; N 1.48 0.85 2.89; N -1.48 0.85 2.89; N 0.00 -1.71 -2.89; N 0.00 -1.71 2.89; N 0.00 3.41 0.00; N 2.95 -1.71 0.00; N -2.95 -1.71 0.00", "strain energy of the fixed cell, eV": 0.14}}}, "compared": {"Ta-rich": {"lowest of these sites": {"r²SCAN": "Ta site", "PBEsol": "Ta site", "RPBE": "Ta site", "optB86b-vdW": "Ta site"}, "each route's highest saddle over the guest on its lowest site, eV": {"as an interstitial": {"r²SCAN": 7.32, "PBEsol": 7.16, "RPBE": 7.14, "optB86b-vdW": 7.1}, "by Ta vacancies": {"r²SCAN": 5.98, "PBEsol": 6.26, "RPBE": 5.33, "optB86b-vdW": 6.17}, "by N vacancies": {"r²SCAN": 6.52, "PBEsol": 6.01, "RPBE": 6.08, "optB86b-vdW": 5.98}}, "lowest of these routes": {"r²SCAN": "by Ta vacancies", "PBEsol": "by N vacancies", "RPBE": "by Ta vacancies", "optB86b-vdW": "by N vacancies"}}, "N-rich": {"lowest of these sites": {"r²SCAN": "Ta site", "PBEsol": "Ta site", "RPBE": "Ta site", "optB86b-vdW": "Ta site"}, "each route's highest saddle over the guest on its lowest site, eV": {"as an interstitial": {"r²SCAN": 9.97, "PBEsol": 9.83, "RPBE": 9.03, "optB86b-vdW": 9.77}, "by Ta vacancies": {"r²SCAN": 3.33, "PBEsol": 3.6, "RPBE": 3.44, "optB86b-vdW": 3.5}, "by N vacancies": {"r²SCAN": 14.48, "PBEsol": 14.01, "RPBE": 11.75, "optB86b-vdW": 13.99}}, "lowest of these routes": {"r²SCAN": "by Ta vacancies", "PBEsol": "by Ta vacancies", "RPBE": "by Ta vacancies", "optB86b-vdW": "by Ta vacancies"}}}, "notes_on_the_results": {"doubts": ["In r²SCAN the guest and a vacancy on the N sites still attract by 0.37 eV when 5.09 Å apart. If that comes from the cell's size, that site's solution, binding and activation energies are off by up to as much.", "The route by Ta vacancies has doubts, which its own record lists.", "The route by N vacancies has doubts, which its own record lists."]}, "run_times": ["r²SCAN relaxation of the perfect supercell, in our DFT code (128 atoms): 56 s on 16 vCPUs (AMD EPYC).", "r²SCAN single points at the full cutoff, on the fine mesh with a search for lower electronic states, and on the coarse mesh, in our DFT code, 7 runs (128 to 129 atoms): 532 to 2,094 s each on 16 vCPUs (AMD EPYC, Intel Xeon).", "single points in PBEsol, RPBE, optB86b-vdW, in our DFT code, 4 runs (128 to 129 atoms): 117 to 2,248 s each on 8 vCPUs (AMD EPYC, Intel Xeon).", "relaxations of a reference crystal or molecule in each functional, in our DFT code, 8 runs (1 to 2 atoms): 5 to 23 s each on 8 vCPUs (AMD EPYC).", "a search for single sites' forms with the learned potential PET-OMat-S 1.0, which only proposes structures, 2 runs (128 atoms): 42 to 116 s each on 4 vCPUs (AMD EPYC, Intel Xeon).", "r²SCAN relaxations of one site, in our DFT code, 2 runs (128 atoms): 285 to 306 s each on 8 vCPUs (AMD EPYC).", "a search for forms and paths with the learned potential PET-OMat-S 1.0, which only proposes structures (129 atoms): 1,249 s on 8 vCPUs (AMD EPYC).", "a stretch of the search for the lowest path, which is many r²SCAN relaxations and elastic bands, in our DFT code, 5 runs (129 atoms): 1,867 to 3,408 s each on 16 vCPUs (AMD EPYC).", "a search for forms and paths with the learned potential PET-MAD-S 1.6, which only proposes structures (129 atoms): 4,038 s on 8 vCPUs (AMD EPYC).", "single points in HSE06, in our DFT code (129 atoms): 60 s on one H200."]}